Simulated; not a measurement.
{"formula": "Sr2Zn17", "space_group": "R-3m", "property": "orbital make-up of the electronic states", "method": {"name": "r²SCAN, with Löwdin's projections of the states", "program": "our DFT code", "known_error": "In our tests on 61 crystals, our DFT code and VASP agreed within 0.05 eV on a centre and 1 point on a share nine times in ten, but another choice of orbitals often changes a share by 10 to 60% of itself, and typically moves a centre by 0.1 eV, or by 0.3 for an early metal's d and 0.7 for a metal's p."}, "notes": ["Our DFT code projects the states on free atoms' orbitals, made orthogonal by Löwdin's method, and our own script averages over energy, so counts and shares are approximate.", "A shell's centre is the mean energy of the middle 80% of its filled states, over all its element's atoms, and its marks are the means around their 10% and 90% points. Its count includes its share of the bonds, so a formally empty shell has one too.", "In our tests against measurement (in arXiv:1505.05245 and arXiv:2007.11150), r²SCAN put the d states of Zn and Cd 1.6 to 3.2 eV too high.", "Energies are from the Fermi level, and states are counted down to −17 eV. A shell may have gaps between its marks, so its centre is a mean and needn't be a level. Weight in a distant band can pull a mark far out, and the centre too.", "Densities of states are of both spins, and are converged to about 5%, except beside narrow peaks and in dips. Those at the Fermi level are averaged over about 0.1 eV, so beside a steep edge they take in its tail.", "The empty d shell of Sr is projected on for the shares, and not for the counts.", "The d shell of Sr is wide enough to take in part of the neighbours' states, so its weight at the Fermi level can be too high."], "caution": "Some of these results are doubtful; see the notes after them.", "values": {"filled_shells": {"Zn 3d": {"electrons_per_atom": 10.0, "centre_eV": -7.62, "lower_mark_eV": -8.3, "upper_mark_eV": -7.1}}, "states_at_the_fermi_level_per_eV_per_atom": 0.32, "mean_states_per_eV_per_atom_in_ranges_from_the_fermi_level": {"−1.5 to 0 eV": 0.35, "−0.3 to 0 eV": 0.35, "0 to 0.3 eV": 0.25, "0 to 1.5 eV": 0.21}, "shares_at_the_fermi_level_percent": {"Sr 4d": 27, "Zn 3d": 2, "the rest": 71}, "states_at_the_fermi_level_per_eV_per_atom_of_its_element": {"Sr 4d": 0.8, "Zn 3d": 0.007}}, "structure": {"cell": {"a": 9.068, "c": 13.224}, "sites": [["Sr", "6c", 0, 0, 0.3397], ["Zn", "6c", 0, 0, 0.0982], ["Zn", "9d", 0.5, 0, 0.5], ["Zn", "18f", 0.2887, 0, 0], ["Zn", "18h", 0.1657, 0.8343, 0.4896]], "relaxed_in": "r²SCAN", "starting_structure": "a calculated one from the Alexandria database"}, "ground_state": {"method": "r²SCAN", "program": "our DFT code", "energy_above_hull_meV_per_atom": 42, "magnetic_order": "none"}, "notes_on_the_results": {"notes": ["Within 1.5 eV of the Fermi level the density of states, per eV and atom and averaged over about 0.1 eV, is highest (0.41) at −0.50 eV. Within 1.5 eV of the Fermi level it is lowest (0.18) at +1.05 eV.", "The rest of the states lies in shells that aren't named, such as most elements' outer s, or in no orbital, as between the atoms. At the Fermi level it is so large that the named shells are a poor description. Most metals' empty p shells aren't projected on, so their neighbours' counts and shares take in part of that weight."]}, "run_times": {"this_property": ["Our DFT code, r²SCAN single point with density of states, 2 runs (19 atoms, 6×6×6 k-mesh, 10×10×10 k-mesh for the density of states): 49 to 69 s each on 16 vCPUs (Intel Xeon).", "Of these, the runs added for the analysis of the shells (methods run: r²SCAN) used 13 vCPU-minutes.", "Of these, the runs added for the analysis of the Fermi level (methods run: r²SCAN) used 18 vCPU-minutes.", "A calculation may also rest on runs that weren't added for it."]}}